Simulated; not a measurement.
{"formula": "Rb3ThPu2S6", "space_group": "C2/m", "property": "electric field gradients and quadrupole couplings", "method": {"name": "r²SCAN+rVV10", "program": "our DFT code", "known_error": "In our tests on 74 crystals, none a known magnet or with a U, 83 quadrupole couplings lay typically 10% from the measured ones, but small ones can be far off, and in four salts with nearly degenerate d orbitals Fe's Mössbauer splittings were mostly 1.6 to 3 times too large."}, "notes": ["The gradients are for atoms at rest. Vzz is the tensor's principal value of largest size. A coupling is the size of eQVzz/h, for the isotope's tabulated quadrupole moment Q (Stone, IAEA, INDC(NDS)-0833, 2021). A site's number counts its element's sites in the structure's order.", "Spin–orbit coupling is left out, which can move the gradients at and beside Th and Pu. In our tests it moved some heavy elements' by next to nothing, and Bi's in Bi₂Se₃ by over half.", "We haven't compared a gradient at Th with measurement, so the known error doesn't cover it.", "The gradients are those of the magnetic state, whose order, uneven filling of the orbitals or slight distortion can give a site a gradient or an asymmetry that the structure's symmetry forbids. Where it makes a site's atoms differ, the largest is given. An NQR line leaves out the hyperfine field of that order, which would split it.", "The remaining notes are on the crystal's structure and ground state.", "A partly filled 5f shell has several states in r²SCAN, and a calculation can end in one that is up to 0.1 eV per atom above the lowest, with another gap and another ranking of the magnetic orders. In our tests, r²SCAN's volumes for metals with moments on plutonium ran from 6% too small to 10% too large.", "The ground state's moments on plutonium are the spins alone, without the orbital moments that spin–orbit coupling brings. The real moments on plutonium, and their order, may be quite different, and in many such metals they vanish.", "r²SCAN+rVV10 can give a metal moments that are too large, or that the real one lacks, and can choose the wrong order."], "caution": "Some of these results are doubtful; see the notes after them.", "values": {"sites": {"Rb1": {"Vzz_1e21_V_per_m2": -5.61, "asymmetry": 0.01, "Vzz_axis": "at 44° to its shortest bond (to S)", "isotope": "87Rb", "quadrupole_coupling_size_MHz": 18.1, "highest_NQR_line_MHz": 9.06}, "Rb2": {"Vzz_1e21_V_per_m2": -5.52, "asymmetry": 0.0, "Vzz_axis": "at 43° to its shortest bond (to S)", "isotope": "87Rb", "quadrupole_coupling_size_MHz": 17.8, "highest_NQR_line_MHz": 8.91}, "Th": {"Vzz_1e21_V_per_m2": 14.7, "asymmetry": 0.14, "isotope": "229Th", "quadrupole_coupling_size_MHz": 1103, "highest_NQR_line_MHz": 330}, "Pu": {"Vzz_1e21_V_per_m2": null}, "S1": {"Vzz_1e21_V_per_m2": 0.52, "asymmetry": 0.84, "isotope": "33S", "quadrupole_coupling_size_MHz": 0.876, "highest_NQR_line_MHz": 0.487}, "S2": {"Vzz_1e21_V_per_m2": -0.71, "asymmetry": 0.22, "isotope": "33S", "quadrupole_coupling_size_MHz": 1.19, "highest_NQR_line_MHz": 0.598}}}, "structure": {"cell": {"a": 7.231, "b": 12.592, "c": 7.973, "beta": 107.72}, "sites": [["Rb", "2a", 0, 0, 0], ["Rb", "4g", 0, 0.3309, 0], ["Th", "2d", 0, 0.5, 0.5], ["Pu", "4h", 0, 0.1666, 0.5], ["S", "4i", 0.2368, 0, 0.6981], ["S", "8j", 0.2295, 0.3363, 0.6977]], "relaxed_in": "r²SCAN+rVV10", "starting_structure": "a calculated one from the Alexandria database"}, "ground_state": {"method": "r²SCAN+rVV10", "program": "our DFT code", "energy_above_hull_meV_per_atom": 13, "magnetic_order": "ferromagnetic", "kind_of_order_is_decided_in_this_method": false}, "repeats": [{"of": "a calculation of field gradients", "report": ["Where the record gives no value, any figure that this repeat has for it isn't a value either.", "Electric field gradients at Rb, by VASP in r²SCAN+rVV10, for the crystal at rest. Vzz is the tensor's principal value of largest size, in 10²¹ V/m², and η its asymmetry. C_Q is the size of eQVzz/h, for ⁸⁷Rb, which has spin 3/2 and Q = +133.5 mb. Every atom is held where it was in our DFT code's calculation of the field gradients.", "Rb1: Vzz = −5.73 at 44° to its shortest bond (to S) and η = 0.01, so ⁸⁷Rb has C_Q = 18.5 MHz and its NQR line at 9.26 MHz.", "Rb2: Vzz = −5.64 at 43° to its shortest bond (to S) and η = 0.00, so ⁸⁷Rb has C_Q = 18.2 MHz and its NQR line at 9.11 MHz.", "Of these sites Rb1 counts, since its gradient is the largest.", "Vzz at other sites: Th +13.5, Pu +14.8, S1 −0.58, S2 −0.81. Vzz at Pu is unsure, since the f shell may be partly filled, and this calculation can't be relied on for which of its orbitals are filled.", "Spin–orbit coupling is left out, which can move the gradients at and beside Th and Pu.", "In our tests in r²SCAN, gradients of over 10²¹ V/m² differed between the two codes by 2.5% in the median, and by 14% or more at one site in ten.", "The number of sites follows from the structure, which the repeat holds, so it isn't checked."]}], "notes_on_the_results": {"notes": ["In 10²¹ V/m², Vzz comes out as +14.6 (asymmetry 0.09) at Pu. That isn't given as a value, since the f shell may be partly filled, and this calculation can't be relied on for which of its orbitals are filled.", "At Th, S1 and S2, a coarser mesh of k-points may change the gradient by up to a quarter, or by 0.04 × 10²¹ V/m² where it is small.", "Where the asymmetry is near 1, Vzz's sign and axis say little.", "The remaining notes are on the crystal's structure and ground state.", "The magnetic order is undecided, since the lowest states are too close to rank with confidence.", "The ground state's Fermi level lies about 0.1 eV above a gap of about 0.3 eV, with 1 electron between them for every 12 atoms. DFT can miss strong correlation in the 5f bands of plutonium, so the real states at the Fermi level may be quite different."]}, "run_times": {"this_property": ["Our DFT code, r²SCAN+rVV10 single point with electric field gradients, 2 runs (12 atoms, spin-polarised): 3.6 min (294 k-points) and 4.7 min (525 k-points) on 16 vCPUs (Intel Xeon)."]}}